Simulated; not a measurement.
{"formula": "MgIrP", "space_group": "P2_1/c", "property": "relaxed structure and formation energy", "method": {"name": "r²SCAN", "program": "our DFT code", "known_error": "On compounds other than oxides and halides in our tests, it missed measured formation enthalpies by 0.06 eV per atom and volumes by 1.6% on average. Its competing phases and elements may have used any of our builds. Put on one zero, their energies agreed within 0.13 meV per atom in nine of ten, but about one magnetic run in fifty ended in another state."}, "notes": ["A learned potential took the relaxation's first steps, and DFT finished it. No distortion of lower symmetry was looked for, except any that an order of spins or orbitals brings, so the crystal may be unstable against one.", "The values with spin–orbit coupling rest on a further run, with no atom moved. All the others leave it out. In our tests on six compounds, our DFT code and VASP differed by 0.01 eV per atom on average in the coupling's effect on the formation energy.", "The hull is built from a list of measured and predicted phases of these elements, in the same method. Most of those were relaxed by a learned potential and then loosely by DFT, which in a few left the potential's cell as it was.", "In our tests the cohesive energies of 22 transition metals missed by 0.4 eV per atom on average, and a compound carries its elements' errors in proportion.", "The states at the Fermi level are averaged over about 0.1 eV.", "The formation energy is relative to hcp Mg, fcc Ir and black P (measured enthalpies usually start from red P or else from white P, which lies higher)."], "values": {"formation_energy_eV_per_atom": -0.688, "energy_above_hull_meV_per_atom": 27, "cohesive_energy_eV_per_atom": 4.76, "band_gap_eV": 0.0, "states_at_fermi_level_per_eV_per_atom": 0.13, "unenhanced_sommerfeld_coefficient_mJ_per_K2_per_mol_of_atoms": 0.3, "density_g_per_cm3": 8.86, "volume_Å3_per_atom": 15.46, "magnetic_order": "none", "formation_energy_with_spin_orbit_eV_per_atom": -0.669, "band_gap_with_spin_orbit_eV": 0.0, "states_at_fermi_level_with_spin_orbit_per_eV_per_atom": 0.12, "dimensions_of_bonding": 3, "is_polar": false, "nearest_neighbours_Å": {"Ir–P": 2.28, "Mg–Ir": 2.77}, "neighbours": {"Mg": "6 Ir at 2.77 to 3.13 Å, 5 P at 2.82 to 2.95 Å and 1 Mg at 3.01 Å [1 more P at 3.23 Å]", "Ir": "3 P (2 at 2.28 and 1 at 2.35 Å), 6 Mg at 2.77 to 3.13 Å and 1 Ir at 2.88 Å [distorted IrP₃ trigonal plane]", "P": "3 Ir (2 at 2.28 and 1 at 2.35 Å), 1 P at 2.32 Å and 5 Mg at 2.82 to 2.95 Å"}, "lowest_mixture_of_other_formulas": [{"formula": "Mg4Ir7P6", "space_group": "Im-3m", "share_of_atoms": 0.567, "formation_energy_eV_per_atom": -0.708, "structure_is_by_analogy": true}, {"formula": "Mg3Ir3P2", "space_group": "Pnma", "share_of_atoms": 0.267, "formation_energy_eV_per_atom": -0.66, "structure_is_by_analogy": true}, {"formula": "Mg3P2", "space_group": "Ia-3", "share_of_atoms": 0.167, "formation_energy_eV_per_atom": -0.824, "structure_is_from": "the Materials Project"}], "energy_above_that_mixture_meV_per_atom": 27}, "structure": {"cell": {"a": 5.334, "b": 5.172, "c": 7.51, "beta": 116.39}, "sites": [["Mg", "4e", 0.2108, 0.1106, 0.3839], ["Ir", "4e", 0.3741, 0.6184, 0.3064], ["P", "4e", 0.2055, 0.6134, 0.5372]], "relaxed_in": "r²SCAN", "before_relaxation": {"source": "a calculated one from the Open Quantum Materials Database", "space_group": "P2_1/c", "cell": {"a": 5.362, "b": 5.214, "c": 7.539, "beta": 116.52}, "sites": [["Mg", "4e", 0.2115, 0.109, 0.3849], ["Ir", "4e", 0.3743, 0.6172, 0.305], ["P", "4e", 0.2031, 0.6129, 0.5357]]}}, "notes_on_the_results": {"notes": ["Through its 5 P, Mg shares faces with 2 Mg, edges with 5 Mg and 2 Ir, and corners with 4 Mg (Mg–P–Mg 132 to 138°) and 11 Ir. Through its 3 P, Ir shares edges with 2 Mg and 1 Ir, and corners with 11 Mg and 4 Ir (Ir–P–Ir 87 to 122°).", "Another structure of this formula, one from OQMD in space group Pnma, lies 5 meV per atom below the crystal, which counts as a tie, and its volume is about 4% smaller.", "No lower state came from starting with parallel spins.", "It has no gap, as the valence and conduction bands overlap, by at least 0.62 eV.", "With spin–orbit coupling it has no gap, as the valence and conduction bands overlap by at least 0.44 eV. Without it there is none, as they overlap by at least 0.62 eV. The two overlaps come from different k-points, so a change in them needn't all be the coupling's."]}, "run_times": {"relaxation_and_ground_state": ["The learned potential PET-MAD, first guess at the structure, which DFT may not use (12 atoms): 11 s on 4 vCPUs (AMD EPYC).", "Our DFT code, r²SCAN single point, 2 runs (12 atoms): 12 s (54 k-points, spin-polarised) and 12 s (180 k-points, light settings) on 4 vCPUs (AMD EPYC).", "Our DFT code, r²SCAN single point, 3 runs (12 atoms): from 8 s (180 k-points, spin-polarised, light settings) to 13 s (480 k-points) on 16 vCPUs (AMD EPYC), summing to 31 s.", "Our DFT code, r²SCAN relaxation (12 atoms, 200 k-points, 7 steps): 15 s on 16 vCPUs (AMD EPYC).", "Our DFT code, r²SCAN single point with band energies, 4 runs (12 atoms, 240 k-points): from 8 s (bands at 30 k-points) to 24 s (bands at 1,124 k-points) on 16 vCPUs (AMD EPYC), summing to 54 s.", "Our DFT code, r²SCAN single point with density of states (12 atoms, 96 k-points, 768-point k-mesh for the density of states): 12 s on 16 vCPUs (AMD EPYC).", "Our DFT code, r²SCAN+SOC single point with density of states (12 atoms, 96 k-points, 768-point k-mesh for the density of states): 33 s on 16 vCPUs (AMD EPYC).", "Our DFT code, r²SCAN+SOC single point with band energies (12 atoms, 96 k-points, bands at 16 k-points): 11 s on 16 vCPUs (AMD EPYC).", "Together these used 44 vCPU-minutes."]}}